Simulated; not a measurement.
{"formula": "LiCo(SO4)F", "space_group": "P-1", "property": "band gap and magnetic moments under pressure", "method": {"name": "r²SCAN+U (U = 2.3 eV on Co), from cells of slightly less and more volume with the shape and atoms relaxed, at 0 K", "program": "dft", "known_error": "In our tests of r²SCAN on nine mostly stiff crystals without moments, the gap's dE/d ln V was on average 1.0 eV from the measured one and its dE/dP 7 meV per GPa, though a soft crystal's error per GPa can be many times that, and those tests say nothing of a magnet's slopes."}, "notes": ["The remaining notes are on the crystal's structure and ground state.", "In our tests on oxides, the gap in r²SCAN with a U missed measured ones by 0.5 eV on average, and was about as often too wide as too narrow.", "r²SCAN+U can choose the wrong magnetic order, or give one to a crystal that really has none."], "caution": "Some of these results are doubtful; see the notes after them.", "values": {"gap_slope_with_pressure_meV_per_GPa": -15.3, "gap_slope_with_log_volume_eV": 0.98, "least_direct_gap_slope_with_log_volume_eV": 0.89, "log_moment_slope_with_log_volume": 0.01, "hydrostatic_bulk_modulus_GPa": 64.0}, "structure": {"cell": {"a": 5.163, "b": 5.433, "c": 7.217, "alpha": 106.47, "beta": 108.25, "gamma": 99.05}, "sites": [["Li", "2i", 0.281, 0.6485, 0.3049], ["Co", "1a", 0, 0, 0], ["Co", "1b", 0, 0, 0.5], ["S", "2i", 0.3231, 0.6441, 0.7525], ["O", "2i", 0.088, 0.646, 0.8292], ["O", "2i", 0.2861, 0.7824, 0.5995], ["O", "2i", 0.3208, 0.3643, 0.6456], ["O", "2i", 0.4027, 0.2314, 0.0729], ["F", "2i", 0.1296, 0.918, 0.2604]], "relaxed_in": "r²SCAN+U (U = 2.3 eV on Co)", "starting_structure": "a calculated one from the Materials Project"}, "ground_state": {"method": "r²SCAN+U", "program": "dft", "energy_above_hull_meV_per_atom": 6, "band_gap_eV": 3.76, "magnetic_order": "antiferromagnetic"}, "notes_on_the_results": {"notes": ["With 2% less and more volume (steps of 0.02 in ln V), and the shape and atoms relaxed, in the same magnetic order, the pressure changes by +1.34 and −1.22 GPa, which is a bulk modulus of 64.0 GPa. Each 1% of volume changes a by 0.25%, b by 0.24% and c by 0.47%, and the angles too.", "The r²SCAN+U gap changes by −20 meV when squeezed and by +19 meV when stretched, so dE/d ln V is 0.98 eV and dE/dP is −15.3 meV per GPa.", "The least direct gap changes by −18 meV when squeezed and by +17 meV when stretched, so its dE/d ln V is 0.89 eV and its dE/dP is −13.9 meV per GPa.", "The integral of the spin density's size, which is 0.37 μB per atom, changes by −0.03% when squeezed and by +0.03% when stretched, so d ln m/d ln V is 0.01.", "A slope of under 1 eV in the volume is within the method's error, so even its sign is unsure."]}, "run_times": {"this_property": ["r²SCAN+U relaxation in a fixed cell, 9 runs (32 atoms, 120 k-points, spin-polarised): from 85 s (2 steps) to 3.9 min (6 steps) on 16 vCPUs (AMD EPYC), summing to 26 min.", "r²SCAN+U single point with band energies, 3 runs (32 atoms, 120 k-points, bands at 78 k-points, spin-polarised): 53 to 60 s each on 16 vCPUs (AMD EPYC), summing to 2.8 min.", "Together these used 7.7 vCPU-hours."]}}